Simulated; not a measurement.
{"formula": "Ta3Mo", "space_group": "Cmmm", "property": "orbital make-up of the electronic states", "method": {"name": "r²SCAN, with Löwdin's projections of the states", "program": "our DFT code", "known_error": "In our tests on 61 crystals, our DFT code and VASP agreed within 0.05 eV on a centre and 1 point on a share nine times in ten, but another choice of orbitals often changes a share by 10 to 60% of itself, and typically moves a centre by 0.1 eV, or by 0.3 for an early metal's d and 0.7 for a metal's p."}, "notes": ["Our DFT code projects the states on free atoms' orbitals, made orthogonal by Löwdin's method, and our own script averages over energy, so counts and shares are approximate.", "A shell's centre is the mean energy of the middle 80% of its filled states, over all its element's atoms, and its marks are the means around their 10% and 90% points. Its count includes its share of the bonds, so a formally empty shell has one too.", "Energies are from the Fermi level, and states are counted down to −17 eV. A shell may have gaps between its marks, so its centre is a mean and needn't be a level. Weight in a distant band can pull a mark far out, and the centre too.", "Densities of states are of both spins, and are converged to about 5%, except beside narrow peaks and in dips. Those at the Fermi level are averaged over about 0.1 eV, so beside a steep edge they take in its tail.", "The rest of the states lies in shells that aren't named, such as most elements' outer s, or in no orbital, as between the atoms. Most metals' empty p shells aren't projected on, so their neighbours' counts and shares take in part of that weight.", "These states are calculated without spin–orbit coupling, which would split Ta 5d."], "values": {"filled_shells": {"Ta 5d": {"electrons_per_atom": 4.0, "centre_eV": -1.89, "lower_mark_eV": -3.9, "upper_mark_eV": -0.4}, "Mo 4d": {"electrons_per_atom": 5.3, "centre_eV": -1.95, "lower_mark_eV": -3.9, "upper_mark_eV": -0.5}}, "states_at_the_fermi_level_per_eV_per_atom": 0.96, "mean_states_per_eV_per_atom_in_ranges_from_the_fermi_level": {"−1.5 to 0 eV": 1.31, "−0.3 to 0 eV": 1.11, "0 to 0.3 eV": 0.87, "0 to 1.5 eV": 0.51}, "shares_at_the_fermi_level_percent": {"Ta 5d": 68, "Mo 4d": 17, "the rest": 15}, "states_at_the_fermi_level_per_eV_per_atom_of_its_element": {"Ta 5d": 0.87, "Mo 4d": 0.65}}, "structure": {"cell": {"a": 6.586, "b": 12.992, "c": 3.245}, "sites": [["Ta", "4e", 0.25, 0.25, 0], ["Ta", "4g", 0.2358, 0, 0], ["Ta", "4j", 0, 0.379, 0.5], ["Mo", "4j", 0, 0.128, 0.5]], "relaxed_in": "r²SCAN", "starting_structure": "a calculated one from the Alexandria database"}, "ground_state": {"method": "r²SCAN", "program": "our DFT code", "energy_above_hull_meV_per_atom": 30, "magnetic_order": "none"}, "notes_on_the_results": {"notes": ["Within 1.5 eV of the Fermi level the density of states, per eV and atom and averaged over about 0.1 eV, is highest (1.54) at −0.55 eV. It stays above half of that from −2.12 to +0.28 eV, which reaches beyond those 1.5 eV. Within 1.5 eV of the Fermi level it is lowest (0.34) at +1.15 eV.", "The remaining notes are on the crystal's structure and ground state.", "Another structure of this formula, one from Alexandria in space group Immm, lies 22 meV per atom below the crystal."]}, "run_times": {"this_property": ["Our DFT code, r²SCAN single point with density of states (8 atoms, 396 k-points, 2,420-point k-mesh for the density of states): 45 s on 16 vCPUs (Intel Xeon)."]}}